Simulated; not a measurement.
{"formula": "PdIrTeO6", "space_group": "P-31c", "property": "plasma frequency and Fermi velocity", "method": {"name": "r²SCAN", "program": "The DFT code and BoltzTraP2 26.3.1", "known_error": "In our tests on 28 metals, its plasma frequencies missed the measured ones by 13% in the median and were mostly too high, most of all in the magnets Fe and FeSn, at 1.7 and 2.6 times the measured."}, "notes": ["BoltzTraP2 interpolated the bands from 5863 irreducible k-points. The sums over the Fermi surface are at 300 K, without spin–orbit coupling. The plasma frequency is Drude's, unscreened. All electrons are taken to have one mean free path λ, which isn't calculated. Correlations that make electrons heavier are left out.", "These are the figures of the magnetic order that is given, and can change much with that order.", "The remaining notes are on the crystal's structure and ground state.", "Without a U, r²SCAN can turn an insulating oxide or halide with moments into a metal.", "r²SCAN can give a metal moments that are too large, or that the real one lacks, and can choose the wrong order."], "structure": {"cell": {"a": 5.199, "c": 9.028}, "sites": [["Pd", "2b", 0, 0, 0], ["Ir", "2c", "1/3", "2/3", 0.25], ["Te", "2d", "2/3", "1/3", 0.25], ["O", "12i", -0.0039, 0.3583, 0.1322]], "relaxed_in": "r²SCAN", "starting_structure": "a calculated one from the Alexandria database"}, "values": {"plasma_frequency_eV": 1.3, "rms_fermi_velocity_1e5_m_per_s": 1.56, "resistivity_times_mean_free_path_1e-16_ohm_m2": 49.1, "lowest_plasma_frequency_eV": 1.27, "highest_plasma_frequency_eV": 1.32, "resistivity_times_mean_free_path_along_best_axis_1e-16_ohm_m2": 46.9, "resistivity_times_mean_free_path_along_worst_axis_1e-16_ohm_m2": 50.2, "spin_polarisation_of_current_percent": 100}, "ground_state": {"method": "r²SCAN", "program": "dft", "energy_above_hull_meV_per_atom": 86, "magnetic_order": "ferrimagnetic"}, "notes_on_the_results": {"notes": ["The plasma frequency is 1.32 eV in the ab plane and 1.27 along c, with a root mean square of 1.30.", "The resistivity times λ is 50.2 × 10⁻¹⁶ Ω m² in the ab plane and 46.9 along c, with a harmonic mean of 49.1.", "The mean plasma frequency is 1.30 eV for the majority spin and 0.01 eV for the minority spin, which add in squares. In these sums the two spins have 0.31 and 0.00 states per eV and atom. With one relaxation time, the current's spin polarisation is 100%, in favour of the majority spin.", "The remaining notes are on the crystal's structure and ground state.", "Spin–orbit coupling takes the ground state's density of states at the Fermi level from 0.34 to 0.26 per eV per atom."]}, "run_times": {"this_property": ["r²SCAN single point with band energies, 22 runs (18 atoms, 432 k-points, spin-polarised): from 35 s (bands at 109 k-points) to 66 s (bands at 502 k-points) on 16 vCPUs (AMD EPYC), summing to 21 min.", "BoltzTraP2, band interpolation and Boltzmann transport, 4 runs (18 atoms, 11 bands): from 5 s (109 irreducible k-points) to 27 s (2,008 irreducible k-points) on 4 vCPUs (AMD EPYC), summing to 45 s.", "BoltzTraP2, band interpolation and Boltzmann transport (18 atoms, 11 bands, 5,863 irreducible k-points): 92 s on 32 vCPUs (AMD EPYC).", "Together these used 6.3 vCPU-hours."]}}